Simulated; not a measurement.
{"material": "amorphous SiO₂/largely crystalline HfO₂ with an oxide layer of Sc, at 3.6×10¹⁴ cations/cm²", "family": "thinner and thicker dipole layers between amorphous silica and largely crystalline hafnia", "design": {"dopant": "Sc", "codopant": null, "share": 50, "cations": 4}, "added_cations_1e14_per_cm2": {"Sc": 3.63}, "method": "Learned potentials made this structure. NEP89 quenched the two films, and PET-MAD relaxed them, and then, with every mass set to 25 u, melted the middle of the stack at 5000 K, held it at 3200 K for 4.5 ps, cooled it to 1400 K in 9 ps and then to 100 K, and relaxed it. r²SCAN at 500 eV (PAW, Γ point, dipole correction) then relaxed it for up to 12 steps, towards 0.12 eV/Å. Atoms tagged 0 stayed where the potentials put them, and those tagged 2 moved as one body. The undoped stacks' and crystalline oxides' values were calculated beforehand in the DFT code, with the same PAW files. A threshold shift is the vacuum step of a blank, which is the same stack with a layer of HfO₂, less this stack's. The blank's layer has as many cations as this one. What HSE06 adds to the blank is taken from a blank with eight. No cell was tested for whether bonds still join the silica to the hafnia.", "check_against_measurements": "At this dose the method failed its check. With La, Al and Y, mean shifts from the blank were 0.165 V off, where predicting no shift gives 0.166, though the three came out in the measured order. From the stack with no layer, which wasn't the check's zero, they were 0.05 V off. The measured values were interpolated or scaled from other doses, and the other elements and quantities are unchecked at this one. Measured with Sc alone, in other stacks: −0.05 V for a whole film of its oxide, with fixed charge taken out (Adachi et al., ECS Transactions 11(4), 157, 2007).", "limits": "There is no silicon channel, gate metal or fixed charge, and the layer was put at the interface by hand. The potentials have no explicit long-range electrostatics. PET-MAD's energies favour large dipoles more than r²SCAN's do, so it probably exaggerates differences between layers. The slab's free faces can set its gap. The melt's height is fixed by an assumed volume for each oxide, which the added thickness mostly repeats.", "note": "This is one small glass. Its step scatters from glass to glass by 0.6 to 1.2 V, depending on the layer, so only the mean of many is a prediction. A state's shares are as the DFT code divides it among the atoms, and another division would give other shares.", "zero_of_the_shifts": "The blank only adds HfO₂ to HfO₂, which should shift nothing, yet its vacuum step lies 0.21 ± 0.05 V from that of the stack with no layer, for an unknown cause. So the zero of these shifts is unsure by about that much, and those from the blank were mostly more negative than the measured ones. This layer's mean shift is negative from the blank and positive from the stack with no layer, so the calculation doesn't show which way it moves a threshold.", "threshold_shift_of_all_cells_V": {"mean": -0.007, "standard_error": 0.067, "cells": 128, "mean_from_the_stack_with_no_layer": 0.206}, "r2SCAN": {"vacuum_step_hafnia_less_silica_eV": -1.04, "slab_gap_eV": 3.897, "highest_filled_state_shares": {"O": 0.95, "Si": 0.0, "Hf": 0.05, "Sc": 0.0}, "lowest_empty_state_shares": {"O": 0.43, "Si": 0.01, "Hf": 0.14, "Sc": 0.42}, "threshold_shift_V": 0.348, "largest_force_left_eV_per_angstrom": 0.11, "dopants": {"Sc": {"effective_coordination_number": 4.54, "oxygen_bond_angstrom": 2.058, "share_of_its_oxygens_on_Si": 0.38, "share_of_its_oxygens_on_Hf": 0.62}}, "Si_O_Si_bridges": 42, "oxygens_on_one_Si": 12, "O_O_bonds": 0}, "structure_from_the_learned_potentials": {"cell_angstrom": [10.5, 10.5, 28.0], "elements": "O Si O O Si O O O O O O O Si Si O O Si Si O O Si O O O O O O Si Si O Si Si O Si Si Si O Si O O O Si Si O O O O O Si Si O O Si Si O O O O O O Si O O O O Si O O O O Si O O O O Hf O O Hf O O O O O O O Hf O O O O O O Hf O O O O Hf O O O Hf Hf O O Hf Hf O O O O O O O O Hf O Hf O Hf Hf O Hf O Hf O Hf O Hf Hf O Hf O O Hf O Hf Hf O O Hf O Hf Sc Sc O Sc O O O O Sc O", "tags": "1110101000100111000001001001111110110001010111110001001000010100101100101222221122111122212121221122121111222111111212221222212121112121222112111111111111", "positions_angstrom": [[4.251, 9.824, 10.465], [2.176, 7.809, 12.365], [10.364, 1.456, 10.671], [10.174, 3.996, 5.438], [4.295, 0.929, 10.578], [6.128, 1.006, 5.916], [5.821, 1.444, 10.53], [4.032, 7.667, 8.539], [0.287, 7.834, 7.754], [8.171, 8.088, 8.103], [7.903, 8.963, 14.462], [9.475, 1.37, 5.829], [5.433, 10.312, 6.81], [3.111, 3.237, 9.318], [9.983, 8.427, 10.029], [9.055, 9.974, 11.794], [9.619, 8.668, 8.503], [2.504, 10.096, 7.072], [2.319, 4.42, 5.816], [2.261, 8.677, 6.269], [0.765, 8.012, 6.209], [6.863, 7.004, 10.177], [1.303, 0.606, 6.699], [10.314, 9.224, 5.598], [8.634, 7.35, 12.051], [5.412, 8.695, 6.492], [7.575, 3.194, 5.74], [2.932, 3.06, 12.105], [6.327, 8.994, 13.992], [3.712, 1.726, 9.272], [7.054, 7.028, 11.798], [8.884, 0.92, 11.035], [10.01, 4.114, 10.101], [4.936, 7.294, 7.235], [5.282, 0.83, 17.632], [0.508, 2.914, 10.535], [6.409, 2.52, 8.042], [6.594, 1.3, 9.103], [6.242, 6.45, 7.682], [3.534, 3.835, 10.792], [8.523, 5.543, 8.662], [9.686, 8.482, 11.606], [10.264, 0.127, 6.483], [8.084, 0.973, 9.629], [1.535, 2.925, 9.29], [0.551, 8.156, 12.397], [6.154, 2.239, 17.878], [6.207, 8.203, 12.551], [9.132, 2.937, 6.146], [0.816, 5.0, 6.07], [6.099, 10.469, 8.293], [2.738, 9.03, 13.31], [6.217, 2.586, 6.417], [9.75, 4.507, 8.535], [3.324, 3.415, 13.615], [9.269, 3.171, 7.75], [0.504, 5.069, 7.668], [4.152, 6.164, 6.358], [0.719, 6.55, 5.506], [2.513, 6.444, 13.18], [3.755, 4.588, 6.589], [3.58, 1.498, 11.972], [2.544, 9.824, 8.664], [3.454, 4.271, 8.153], [2.622, 7.891, 10.781], [7.463, 6.754, 8.675], [5.974, 0.101, 13.774], [8.185, 1.861, 12.112], [3.888, 0.28, 6.669], [4.923, 3.544, 6.09], [3.358, 8.744, 9.601], [9.679, 10.195, 7.946], [9.022, 0.752, 18.775], [2.744, 2.498, 20.542], [0.018, 2.489, 20.737], [4.148, 7.739, 21.032], [2.776, 0.74, 22.493], [8.028, 0.741, 22.494], [7.923, 6.007, 18.342], [9.009, 4.29, 18.99], [0.012, 5.986, 20.741], [8.022, 4.24, 22.508], [1.548, 0.828, 18.155], [1.324, 7.917, 18.241], [4.177, 8.09, 18.73], [5.811, 5.983, 17.953], [9.395, 4.236, 21.033], [2.772, 4.238, 22.503], [0.337, 0.734, 22.552], [8.97, 7.674, 19.028], [2.735, 5.983, 20.545], [3.537, 3.211, 16.599], [7.985, 5.984, 20.547], [10.459, 0.699, 17.003], [7.994, 2.5, 20.547], [0.018, 9.484, 20.733], [4.065, 0.773, 18.741], [5.98, 2.77, 14.052], [1.485, 2.488, 22.125], [8.024, 7.737, 22.498], [3.113, 6.359, 16.438], [5.583, 7.744, 22.562], [2.607, 2.854, 18.348], [4.795, 7.454, 16.859], [1.393, 4.368, 18.255], [4.169, 4.006, 18.919], [4.148, 4.24, 21.032], [6.736, 2.492, 22.129], [5.264, 9.488, 20.74], [9.601, 6.046, 17.072], [9.33, 9.55, 16.836], [8.402, 3.371, 14.426], [0.994, 4.901, 15.522], [3.225, 9.083, 16.522], [7.443, 4.227, 17.059], [0.333, 7.737, 22.557], [1.868, 9.036, 15.083], [5.588, 0.74, 22.555], [9.4, 7.735, 21.029], [5.581, 4.24, 22.561], [8.052, 9.341, 18.39], [4.154, 0.742, 21.028], [2.772, 7.737, 22.5], [6.732, 5.989, 22.132], [5.269, 2.493, 20.74], [8.15, 2.655, 18.338], [5.261, 5.992, 20.746], [6.825, 4.713, 14.184], [2.742, 9.487, 20.544], [5.28, 4.148, 17.208], [1.186, 6.109, 17.298], [9.53, 2.449, 16.798], [1.484, 9.484, 22.125], [4.768, 0.877, 16.117], [7.994, 9.487, 20.545], [2.61, 9.347, 18.453], [0.33, 4.236, 22.559], [9.405, 0.736, 21.027], [6.734, 9.489, 22.127], [6.303, 10.116, 17.9], [5.436, 8.241, 15.125], [1.48, 5.984, 22.129], [7.421, 7.727, 17.109], [8.913, 7.713, 15.656], [2.842, 5.15, 14.698], [4.512, 1.549, 14.321], [0.947, 0.233, 15.347], [7.57, 1.592, 13.85], [1.318, 3.158, 11.93], [0.466, 7.72, 15.487], [8.298, 5.949, 14.858], [6.653, 5.602, 12.452], [9.518, 4.376, 15.74], [5.225, 5.152, 15.367]]}, "structure_after_r2SCAN": {"cell_angstrom": [10.5, 10.5, 28.0], "elements": "O Si O O Si O O O O O O O Si Si O O Si Si O O Si O O O O O O Si Si O Si Si O Si Si Si O Si O O O Si Si O O O O O Si Si O O Si Si O O O O O O Si O O O O Si O O O O Si O O O O Hf O O Hf O O O O O O O Hf O O O O O O Hf O O O O Hf O O O Hf Hf O O Hf Hf O O O O O O O O Hf O Hf O Hf Hf O Hf O Hf O Hf O Hf Hf O Hf O O Hf O Hf Hf O O Hf O Hf Sc Sc O Sc O O O O Sc O", "tags": "1110101000100111000001001001111110110001010111110001001000010100101100101222221122111122212121221122121111222111111212221222212121112121222112111111111111", "positions_angstrom": [[4.242, 9.856, 10.463], [2.182, 7.922, 12.335], [10.428, 1.412, 10.527], [10.174, 3.996, 5.438], [4.301, 0.958, 10.583], [6.128, 1.006, 5.916], [5.834, 1.454, 10.536], [4.032, 7.667, 8.539], [0.287, 7.834, 7.754], [8.171, 8.088, 8.103], [7.907, 9.342, 14.274], [9.475, 1.37, 5.829], [5.433, 10.312, 6.81], [3.107, 3.252, 9.308], [10.0, 8.464, 10.024], [9.077, 10.07, 11.761], [9.619, 8.668, 8.503], [2.504, 10.096, 7.072], [2.319, 4.42, 5.816], [2.261, 8.677, 6.269], [0.765, 8.012, 6.209], [6.848, 7.111, 10.133], [1.303, 0.606, 6.699], [10.314, 9.224, 5.598], [8.61, 7.478, 12.025], [5.412, 8.695, 6.492], [7.575, 3.194, 5.74], [2.886, 3.148, 12.068], [6.336, 9.353, 13.808], [3.725, 1.752, 9.279], [7.024, 7.25, 11.739], [8.935, 0.98, 10.961], [10.012, 4.109, 10.093], [4.936, 7.294, 7.235], [5.213, 1.341, 17.449], [0.51, 2.897, 10.475], [6.409, 2.52, 8.042], [6.594, 1.3, 9.103], [6.242, 6.45, 7.682], [3.491, 3.906, 10.762], [8.523, 5.543, 8.662], [9.694, 8.578, 11.589], [10.264, 0.127, 6.483], [8.089, 0.981, 9.589], [1.539, 2.942, 9.24], [0.549, 8.262, 12.395], [6.094, 2.737, 17.685], [6.226, 8.51, 12.396], [9.132, 2.937, 6.146], [0.816, 5.0, 6.07], [6.099, 10.469, 8.293], [2.733, 9.229, 13.168], [6.217, 2.586, 6.417], [9.75, 4.507, 8.535], [3.29, 3.557, 13.552], [9.269, 3.171, 7.75], [0.504, 5.069, 7.668], [4.152, 6.164, 6.358], [0.719, 6.55, 5.506], [2.56, 6.588, 13.145], [3.755, 4.588, 6.589], [3.584, 1.593, 11.958], [2.544, 9.824, 8.664], [3.454, 4.271, 8.153], [2.593, 7.93, 10.745], [7.463, 6.754, 8.675], [6.021, 0.458, 13.587], [8.351, 2.058, 11.979], [3.888, 0.28, 6.669], [4.923, 3.544, 6.09], [3.365, 8.76, 9.592], [9.679, 10.195, 7.946], [8.957, 1.276, 18.569], [2.66, 3.057, 20.337], [-0.066, 3.049, 20.532], [4.064, 8.298, 20.828], [2.692, 1.3, 22.288], [7.944, 1.301, 22.289], [7.863, 6.535, 18.157], [8.917, 4.82, 18.784], [-0.072, 6.545, 20.536], [7.938, 4.8, 22.303], [1.474, 1.355, 17.943], [1.255, 8.464, 18.063], [4.106, 8.648, 18.559], [5.761, 6.495, 17.754], [9.311, 4.796, 20.828], [2.688, 4.797, 22.298], [0.253, 1.294, 22.347], [8.899, 8.218, 18.818], [2.652, 6.543, 20.34], [3.387, 3.82, 16.428], [7.901, 6.543, 20.342], [10.402, 1.202, 16.779], [7.911, 3.059, 20.342], [-0.065, 10.044, 20.529], [4.004, 1.304, 18.556], [6.028, 3.112, 13.866], [1.402, 3.048, 21.92], [7.941, 8.296, 22.293], [3.122, 6.806, 16.336], [5.5, 8.303, 22.357], [2.489, 3.404, 18.173], [4.73, 8.0, 16.718], [1.29, 4.907, 18.125], [4.074, 4.533, 18.736], [4.064, 4.8, 20.827], [6.653, 3.051, 21.924], [5.181, 10.048, 20.536], [9.562, 6.542, 16.917], [9.258, 10.069, 16.618], [8.438, 3.745, 14.274], [0.978, 5.352, 15.419], [3.146, 9.57, 16.321], [7.368, 4.718, 16.835], [0.25, 8.297, 22.352], [1.804, 9.488, 14.878], [5.504, 1.3, 22.35], [9.316, 8.294, 20.825], [5.497, 4.8, 22.356], [7.99, 9.879, 18.179], [4.07, 1.302, 20.824], [2.689, 8.296, 22.295], [6.648, 6.549, 21.928], [5.185, 3.052, 20.535], [8.095, 3.176, 18.133], [5.177, 6.551, 20.541], [6.819, 5.042, 14.133], [2.658, 10.047, 20.339], [5.203, 4.656, 17.065], [1.159, 6.642, 17.119], [9.506, 2.962, 16.63], [1.401, 10.044, 21.92], [4.654, 1.402, 15.956], [7.91, 10.047, 20.34], [2.529, 9.893, 18.26], [0.247, 4.795, 22.354], [9.321, 1.296, 20.822], [6.651, 10.048, 21.922], [6.22, 10.604, 17.665], [5.404, 8.671, 14.944], [1.397, 6.544, 21.924], [7.368, 8.235, 16.917], [8.889, 8.151, 15.514], [2.914, 5.354, 14.715], [4.571, 1.862, 14.093], [0.882, 0.696, 15.13], [7.634, 1.967, 13.698], [1.281, 3.135, 11.89], [0.457, 8.166, 15.383], [8.266, 6.378, 14.717], [6.546, 5.869, 12.411], [9.529, 4.856, 15.564], [5.137, 5.462, 15.175]]}, "run_times": ["melt and quench of 2 cells with the learned potential PET-MAD, 64 runs (154 atoms): 1,883 to 4,346 s each on 4 vCPUs (AMD EPYC, Intel Xeon).", "r²SCAN relaxation, 128 runs (154 atoms): 101 to 874 s each on 16 vCPUs (AMD EPYC, Intel Xeon).", "HSE06 single point, 4 runs (154 atoms): 328 to 434 s each on 16 vCPUs (AMD EPYC)."]}